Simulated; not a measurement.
{"formula": "Ti2O3", "space_group": "P-1", "property": "an error bar on a formation energy", "method": {"name": "BEEF-vdW's ensemble, starting from the crystal as relaxed in r²SCAN+U (U = 1.4 eV on Ti)", "program": "VASP 6.6.1", "settings": {"compare": "elements"}, "run_in": "BEEF-vdW", "as_run": ["Energies in BEEF-vdW, by VASP. Each spread is one standard deviation over its ensemble of functionals, with the structures and densities held.", "The crystal was relaxed again in BEEF-vdW, from its ground state's magnetic order, and its volume fell by 2.1%, its space group became R-3c and it lost its moments."], "by_quantity": ["formation energy: BEEF-vdW, with its ensemble's spread"], "in_general": "The crystal, its elements and competing phases are relaxed in BEEF-vdW, a trained functional with an ensemble of variants (Wellendorff et al., 2012). Of our 124 nonmagnetic compounds, 65% had a measured enthalpy within one spread. BEEF-vdW's formation enthalpies were 0.18 eV per atom too shallow for insulators, 0.12 for carbides, nitrides and borides, and about right for intermetallics. The spread misses errors that all variants share, as in NiO. VASP gives the energies, their parts, forces and stresses, and ASE makes the ensemble's members from the parts. Our own scripts step the structures to their minima, take differences between phases, and work out the members' spread and shares."}, "notes": ["Energies in BEEF-vdW, by VASP. Each spread is one standard deviation over its ensemble of functionals, with the structures and densities held.", "It wasn't set against any competing phase.", "BEEF-vdW is run without the Hubbard U that the ground state had on Ti, so a partly filled shell's gap may shrink or close.", "All the ensemble's functionals are GGAs, so its spread leaves out what a U or exact exchange would do to d or f electrons with moments. Our 124 test compounds had no moments."], "values": {"formation_energy_in_BEEF-vdW_in_eV_per_atom": -2.883, "spread_of_the_formation_energy_over_BEEF-vdW's_ensemble_in_eV_per_atom": 0.299}, "structure": {"cell": {"a": 5.15, "b": 5.218, "c": 5.5, "alpha": 118.08, "beta": 90.31, "gamma": 119.2}, "sites": [["Ti", "2i", 0.1432, 0.2901, 0.4471], ["Ti", "2i", 0.3527, 0.7088, 0.056], ["O", "2i", 0.0566, 0.7962, 0.2407], ["O", "2i", 0.2419, 0.8115, 0.7491], ["O", "2i", 0.4601, 0.5027, 0.2542]], "relaxed_in": "r²SCAN+U (U = 1.4 eV on Ti)", "starting_structure": "a measured one from the Crystallography Open Database"}, "notes_on_the_results": {"notes": ["The crystal was relaxed again in BEEF-vdW, from its ground state's magnetic order, and its volume fell by 2.1%, its space group became R-3c and it lost its moments.", "Formation energy: −2.883 eV per atom, with a spread of 0.299, from hcp Ti (space group P6_3/mmc) and O₂ molecules."], "on_the_method": {"uncertainty_of_the_calculation": {"formation energy": "0.3 eV per atom"}}}, "run_times": {"this_calculation": ["VASP, BEEF-vdW single point, 3 runs (20 atoms, spin-polarised): from 3.0 min (24 k-points, light settings) to 18 min (224 k-points) on 32 vCPUs (AMD EPYC), summing to 33 min.", "The learned potential PET-OMat, finite-difference Hessian to precondition DFT's relaxation, 2 runs (20 atoms): 9 to 17 s each on 4 vCPUs (AMD EPYC).", "VASP, BEEF-vdW relaxation, 2 runs (20 atoms): 18 min (224 k-points, 3 steps) and 44 min (108 k-points, 10 steps) on 32 vCPUs (AMD EPYC).", "VASP, BEEF-vdW single point with its error ensemble (20 atoms, 224 k-points): 6.1 min on 32 vCPUs (AMD EPYC).", "VASP, BEEF-vdW single point with its error ensemble, 2 runs (2 atoms): 30 s (3,888 k-points) and 4.4 min (1 k-point, spin-polarised) on 16 vCPUs (AMD EPYC).", "Together these used 55 vCPU-hours."]}}